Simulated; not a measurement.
{"material": "amorphous Pb₁₄Te₈₆ oxide", "family": "optical oxide films and glasses", "design": {"base": "Te", "second": "Pb", "second_percent": 14, "third": null, "third_percent": 0, "fourth": null, "fourth_percent": 0}, "nominal_atomic_percent": {"O": 65.03, "Pb": 4.9, "Te": 30.07}, "method": "One cell of this glass, which learned potentials quenched from the melt and DFT then relaxed. One cell's values scatter about the glass's. Springs kept the hot anions from pairing. So fast a quench leaves more disorder than a real glass has, and the composition may really crystallise or unmix. VASP then calculated the cells in r²SCAN+rVV10 at one k-point, without spin. A cell counts as relaxed if no force is over 0.15 eV/Å. A learned potential proposes how the ions follow a strain or a field, and directions in which it slides are pinned. That can leave one cell's modulus a fifth too high. The moduli are Voigt's averages, an upper bound. Neighbours are counted within 1.32 times the cation's usual distance to its three nearest anions, and their means are over the cations. The mean bond length averages each kind of bond's median. The formation energy is from the elements' crystals and molecules, whose runs had their own cutoff and k-meshes, with no correction. The electrons' responses are plain r²SCAN's. The spectrum is of independent electrons on a finer mesh, with the empty bands raised by HSE06's shift. Tauc's line is fitted where α is 30,000 to 200,000 per cm, and no gap is given where it ends well below the cells' lowest transitions. The index is at 633 nm, from ε∞ in a finite field, with that spectrum's dispersion.", "check_against_measurements": {"summary": "Against measurements on dense films and bulk glasses of oxides and oxynitrides, this method's mean error, and its root-mean-square error in a change, were: density 1% low and 5% (45 cases); Young's modulus 18% low and 21% (29 cases); index 1% high and 3% (34 cases); dielectric constant κ 3% low and 37% (76 cases); Tauc gap 13% low and 23% (31 cases, and 1 with no value). Over amorphous materials of all sorts, they were 1% high and 2% for 50 bond lengths, and 1% high and 13% for 53 coordination numbers. No formation energy or thermal conductivity was compared.", "properties": {"density": {"bar": "met", "least_change_taken_as_resolved": "12%"}, "Young's modulus": {"bar": "missed, with an error in a change of 21% (23% among films), against a bar of 11% and 64% for predicting no change", "least_change_taken_as_resolved": "26%"}, "refractive index": {"bar": "missed, with an error in a change of 4.1% among films, against a bar of 3.5% and 19% for predicting no change", "least_change_taken_as_resolved": "7%"}, "dielectric constant κ": {"bar": "missed, with an error in a change of 37% (45% among films), against a bar of 15% and 90% for predicting no change", "least_change_taken_as_resolved": "57%"}, "Tauc gap": {"bar": "missed, with an error in a change of 23%, against a bar of 9% and 39% for predicting no change", "least_change_taken_as_resolved": "26%"}, "mean bond length": {"bar": "missed, with an error in a change of 2.7% among films, against a bar of 2% and 22% for predicting no change", "least_change_taken_as_resolved": "4%"}, "mean coordination number": {"bar": "missed, with an error in a change of 13% (15% among films), against a bar of 10% and 69% for predicting no change", "least_change_taken_as_resolved": "17%"}}}, "atoms_in_the_cell": {"O": 65, "Pb": 5, "Te": 30}, "density_g_per_cm3": 5.859, "youngs_modulus_gpa": 32.611, "mean_coordination": 4.257, "mean_bond_length_angstrom": 2.101, "formation_energy_ev_per_atom": -1.123, "static_dielectric_constant": 21.47, "refractive_index": 2.183, "tauc_gap_ev": 3.576, "bulk_modulus_gpa": 24.736, "shear_modulus_gpa": 12.736, "electronic_dielectric_constant": 4.477, "hse06_gap_between_levels_at_gamma_ev": 3.779, "failures": [], "structure_from_the_learned_potential": {"cubic_cell_side_angstrom": 11.637, "positions_angstrom": {"O": [[1.841, 1.833, 4.819], [2.989, 4.144, 11.04], [2.488, 10.838, 3.7], [3.852, 8.119, 3.146], [7.644, 1.641, 4.621], [10.759, 1.402, 4.7], [1.217, 5.201, 1.209], [7.845, 11.173, 3.088], [11.461, 10.158, 3.455], [4.941, 6.349, 1.358], [3.293, 0.306, 8.807], [8.015, 5.244, 9.851], [3.85, 7.023, 10.067], [10.633, 0.04, 0.557], [1.175, 0.103, 10.573], [3.993, 3.252, 8.72], [4.319, 1.05, 3.775], [3.342, 3.365, 2.382], [8.502, 9.226, 7.778], [11.214, 3.137, 0.312], [3.207, 9.133, 8.046], [9.39, 11.01, 5.416], [1.098, 6.15, 10.116], [6.117, 1.181, 10.478], [5.27, 10.152, 4.27], [8.251, 7.06, 0.315], [0.193, 8.746, 10.7], [0.68, 11.297, 5.693], [8.664, 0.82, 10.45], [2.622, 0.495, 1.351], [10.788, 7.607, 3.57], [6.932, 7.008, 6.908], [9.857, 6.974, 9.407], [5.463, 1.406, 7.284], [10.563, 10.959, 9.251], [2.936, 9.887, 10.776], [5.891, 9.901, 7.439], [0.569, 3.086, 2.725], [2.181, 7.719, 0.737], [9.782, 3.24, 9.257], [7.856, 0.278, 7.523], [7.76, 8.926, 4.967], [5.434, 9.079, 9.894], [4.483, 5.725, 7.142], [1.91, 6.273, 4.296], [6.521, 8.747, 2.228], [10.114, 5.116, 2.559], [11.433, 3.916, 5.238], [1.135, 3.719, 9.1], [4.486, 3.453, 5.667], [5.731, 3.55, 1.036], [9.037, 9.124, 10.393], [8.522, 6.204, 4.78], [0.414, 2.097, 7.225], [7.253, 3.807, 6.462], [4.547, 5.584, 3.997], [7.338, 5.302, 2.509], [4.391, 8.322, 5.886], [1.553, 8.722, 5.209], [5.256, 1.207, 1.5], [11.635, 6.944, 6.307], [9.387, 2.376, 6.74], [1.776, 4.635, 6.722], [8.515, 3.555, 0.224], [7.105, 10.775, 0.461]], "Pb": [[3.47, 10.586, 5.835], [3.821, 1.656, 10.798], [9.795, 2.929, 2.129], [7.354, 2.45, 8.505], [0.938, 10.372, 0.921]], "Te": [[8.023, 9.744, 1.804], [1.423, 3.345, 0.916], [0.613, 6.861, 0.139], [2.071, 10.604, 9.179], [9.664, 4.463, 10.627], [2.643, 4.908, 9.366], [5.507, 5.121, 5.761], [5.046, 2.685, 2.786], [8.063, 7.243, 10.098], [7.594, 11.282, 5.077], [10.758, 0.8, 10.481], [8.563, 3.194, 5.254], [1.851, 6.913, 6.086], [7.361, 1.097, 0.215], [9.03, 6.549, 2.951], [3.959, 11.339, 2.429], [3.339, 6.305, 2.707], [3.837, 2.231, 7.104], [10.567, 8.926, 9.251], [10.729, 0.741, 6.502], [5.529, 8.3, 4.204], [0.067, 3.981, 7.375], [11.267, 8.888, 4.889], [4.191, 8.411, 11.232], [8.505, 7.697, 6.247], [1.49, 3.665, 4.398], [4.902, 8.228, 7.971], [0.755, 0.368, 3.853], [7.327, 10.509, 8.631], [6.461, 5.292, 0.816]]}}, "structure_relaxed_by_dft": {"cubic_cell_side_angstrom": 11.872, "positions_angstrom": {"O": [[1.829, 1.876, 4.779], [2.62, 3.933, 11.082], [2.507, 11.162, 3.715], [4.06, 8.095, 3.304], [7.879, 1.35, 4.681], [10.997, 1.386, 4.781], [1.546, 5.419, 1.233], [8.367, 11.157, 3.184], [11.767, 10.396, 3.537], [5.272, 6.259, 1.773], [3.365, 0.289, 9.079], [8.186, 5.44, 10.044], [3.81, 7.278, 10.168], [10.909, 0.112, 0.557], [1.224, 0.154, 10.781], [3.552, 3.261, 8.779], [4.331, 1.14, 3.858], [3.748, 3.664, 2.729], [8.441, 9.288, 7.954], [11.692, 3.341, 0.297], [3.216, 9.351, 8.254], [9.739, 11.217, 5.684], [1.032, 6.263, 10.42], [6.312, 1.283, 10.715], [5.248, 10.413, 4.376], [8.493, 7.19, 0.336], [0.143, 8.947, 10.97], [0.745, 11.602, 5.737], [8.891, 0.796, 10.69], [2.742, 0.53, 1.32], [11.132, 7.838, 3.461], [6.856, 7.097, 6.57], [10.041, 7.195, 9.689], [5.411, 1.658, 7.501], [10.82, 11.182, 9.544], [2.965, 10.118, 11.02], [5.862, 10.114, 7.632], [0.615, 3.359, 2.8], [2.328, 7.922, 0.63], [9.802, 3.307, 9.299], [7.866, 0.182, 7.577], [8.337, 8.962, 5.009], [5.388, 9.3, 10.077], [4.047, 6.085, 7.284], [2.302, 6.324, 4.647], [6.701, 8.995, 2.261], [10.528, 5.42, 2.441], [11.667, 3.999, 5.294], [0.709, 3.941, 9.213], [4.074, 3.612, 5.958], [6.121, 3.571, 1.276], [9.186, 9.345, 10.637], [9.031, 6.277, 4.841], [0.395, 2.296, 7.252], [7.456, 3.658, 6.197], [5.066, 5.77, 4.478], [7.822, 5.307, 2.58], [4.364, 8.536, 5.991], [1.571, 8.891, 5.224], [5.337, 1.281, 1.618], [11.819, 7.115, 6.086], [9.576, 2.24, 6.754], [1.519, 5.018, 7.059], [8.841, 3.635, 0.107], [7.254, 11.105, 0.559]], "Pb": [[3.359, 10.704, 5.904], [3.93, 1.612, 11.063], [10.13, 3.235, 2.055], [7.513, 2.397, 8.407], [0.969, 10.652, 0.912]], "Te": [[8.198, 9.885, 1.741], [1.575, 3.538, 0.947], [0.741, 6.992, 0.23], [2.092, 10.869, 9.446], [9.823, 4.561, 10.64], [2.339, 4.886, 9.44], [5.286, 5.145, 6.339], [5.315, 2.675, 2.986], [8.255, 7.44, 10.383], [7.98, 11.267, 5.12], [10.948, 0.815, 10.705], [8.8, 2.955, 5.171], [1.817, 7.115, 6.29], [7.58, 1.138, 0.174], [9.387, 6.751, 3.012], [4.033, 11.671, 2.502], [3.736, 6.199, 3.097], [3.683, 2.154, 7.231], [10.745, 9.13, 9.561], [11.038, 0.763, 6.592], [5.559, 8.576, 4.46], [11.709, 4.122, 7.38], [11.522, 9.011, 4.905], [4.127, 8.567, 11.442], [8.608, 7.634, 6.328], [1.488, 3.7, 4.464], [4.881, 8.476, 8.278], [0.735, 0.347, 3.883], [7.376, 10.659, 8.716], [6.766, 5.323, 1.021]]}}, "run_times": ["melt and quench on the learned potential PET-MAD-S 1.6 (with VASP's single points, to correct its pressure), 6 runs (100 atoms): 4,079 to 9,696 s each on 4 vCPUs (AMD EPYC, Intel Xeon).", "r²SCAN+rVV10 relaxation in VASP, 6 runs (100 atoms): 768 to 2,795 s each on 16 vCPUs (AMD EPYC).", "r²SCAN response to a field in VASP, 4 runs (100 atoms): 1,181 to 2,513 s each on 16 vCPUs (AMD EPYC, Intel Xeon).", "r²SCAN response to a field in VASP (again, by damped steps, as the Born charges had missed their sum rule), 2 runs (100 atoms): 1,858 to 5,515 s each on 16 vCPUs (AMD EPYC, Intel Xeon).", "r²SCAN+rVV10 force constants in VASP, 4 runs (100 atoms): 563 to 1,063 s each on 16 vCPUs (AMD EPYC).", "r²SCAN+rVV10 elastic constants in VASP, 6 runs (100 atoms): 1,126 to 2,428 s each on 16 vCPUs (AMD EPYC, Intel Xeon).", "HSE06 levels in VASP, 4 runs (100 atoms): 247 to 345 s each on 16 vCPUs (AMD EPYC).", "r²SCAN optical spectrum in VASP, 4 runs (100 atoms): 660 to 896 s each on 16 vCPUs (AMD EPYC)."]}